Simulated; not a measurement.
{"formula": "HfI4", "space_group": "C2/c", "property": "Bader charges", "method": {"name": "r²SCAN+rVV10, with Bader's analysis of the density", "program": "our DFT code", "known_error": "In our tests on over 100 crystals, our DFT code's and VASP's mean charges of an element differed by 0.01 e in the median, and by about 0.3 e at most, in perchlorates, where our DFT code's match a calculation with all the electrons."}, "notes": ["Sites are numbered by element in the order of the structure's list, and are given only where an element's atoms differ by 0.05 e or more.", "A Bader charge is not an oxidation state: in a salt it's usually smaller, and in an alloy it also counts how the atoms share the space.", "Our own script averages the atoms' charges, and gives any maximum of the density on a bond between two like atoms of a non-metal or metalloid to those atoms.", "The values leave out spin–orbit coupling.", "The remaining notes are on the crystal's structure and ground state.", "The gap of a halide in r²SCAN+rVV10 is typically 25 to 35% too narrow, by our tests.", "With spin–orbit coupling a gap in r²SCAN+rVV10 is usually too narrow, so it needn't be nearer the real one than the gap without."], "caution": "The crystal's structure or ground state is in some doubt; see the notes after the results.", "values": {"mean_charges_e": {"Hf": 2.04, "I": -0.51}, "charges_of_unlike_sites_e": {"I1": -0.48, "I2": -0.54, "I3": -0.54, "I4": -0.48}, "mean_basin_volumes_Å3": {"Hf": 14.3, "I": 46.8}}, "structure": {"cell": {"a": 11.801, "b": 11.813, "c": 12.918, "beta": 116.36}, "sites": [["Hf", "8f", 0.0772, 0.1385, 0.1248], ["I", "8f", 0.0535, 0.3658, 0.115], ["I", "8f", 0.0633, 0.1161, 0.6201], ["I", "8f", 0.1742, 0.1172, 0.37], ["I", "8f", 0.1898, 0.3759, 0.8645]], "relaxed_in": "r²SCAN+rVV10", "starting_structure": "a measured one from the Crystallography Open Database"}, "ground_state": {"method": "r²SCAN+rVV10", "program": "our DFT code", "energy_above_hull_meV_per_atom": 0, "magnetic_order": "none"}, "notes_on_the_results": {"notes": ["The remaining notes are on the crystal's structure and ground state.", "The ground state's band edges weren't searched for again with spin–orbit coupling, so its gap with that may be too wide."]}, "run_times": {"this_property": ["Our DFT code, r²SCAN+rVV10 single point with Bader charges (20 atoms, 75 k-points): 59 s on 16 vCPUs (AMD EPYC)."]}}